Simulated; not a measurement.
{"formula": "ErPdBi", "space_group": "F-43m", "property": "the elastic constants, and the bulk, shear and Young's moduli", "method": {"name": "small strains, starting from the crystal as relaxed in LDA", "program": "our DFT code", "run_in": "LDA", "as_run": ["Our DFT code strained the relaxed crystal, in LDA."], "in_general": "The cell is strained slightly along each independent direction, its atoms are relaxed, and the elastic constants are read from the stresses, in the ground state's own method and magnetic order. The moduli are Hill's means for a dense polycrystal at 0 K. They say how a perfect crystal gives at first, and nothing of when it yields or breaks. Our DFT code, VASP or ABINIT gives the forces and stresses, and our own scripts fit the constants to them. Outside our DFT code they also relax the atoms, and they correct VASP's stress for its cutoff.", "caveats": ["Our PAW files hold the 4f electrons of Er in the core, as those of a trivalent ion, so its 4f moments and levels are left out unless a method treats that shell by name."]}, "notes": ["Our DFT code strained the relaxed crystal, in LDA."], "structure": {"cell": {"a": 6.515}, "sites": [["Er", "4a", 0, 0, 0], ["Pd", "4c", 0.25, 0.25, 0.25], ["Bi", "4b", 0.5, 0.5, 0.5]], "relaxed_in": "LDA", "starting_structure": "a calculated one from the Materials Project"}, "values": {"bulk_modulus_in_GPa": 101, "shear_modulus_in_GPa": 46, "Young's_modulus_in_GPa": 121}, "notes_on_the_results": {"notes": ["Elastic constants in GPa (atoms relaxed under strains of about 2%): C₁₁ = 159, C₁₂ = 72.0, C₄₄ = 48.2.", "A polycrystal, by Hill's mean: bulk modulus 101 GPa, shear modulus 46.3 GPa, Young's modulus 121 GPa, Poisson's ratio 0.30."]}, "run_times": {"this_calculation": ["Our DFT code, LDA relaxation in a fixed cell for the elastic constants, 2 runs (3 atoms, 16×16×16 k-mesh, 5 steps): 27 to 29 s each on 16 vCPUs (AMD EPYC)."]}}